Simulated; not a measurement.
{"formula": "Sc3Ag4Ge2Si2", "space_group": "Immm", "property": "orbital make-up of the electronic states", "method": {"name": "r²SCAN, with Löwdin's projections of the states", "program": "our DFT code", "known_error": "In our tests on 61 crystals, our DFT code and VASP agreed within 0.05 eV on a centre and 1 point on a share nine times in ten, but another choice of orbitals often changes a share by 10 to 60% of itself, and typically moves a centre by 0.1 eV, or by 0.3 for an early metal's d and 0.7 for a metal's p."}, "notes": ["Our DFT code projects the states on free atoms' orbitals, made orthogonal by Löwdin's method, and our own script averages over energy, so counts and shares are approximate.", "A shell's centre is the mean energy of the middle 80% of its filled states, over all its element's atoms, and its marks are the means around their 10% and 90% points. Its count includes its share of the bonds, so a formally empty shell has one too.", "Energies are from the Fermi level, and states are counted down to −12 eV, or −17 for Sc 3d, Ge 4s, Ge 4p and Si 3p. A shell may have gaps between its marks, so its centre is a mean and needn't be a level. Weight in a distant band can pull a mark far out, and the centre too.", "Densities of states are of both spins, and are converged to about 5%, except beside narrow peaks and in dips. Those at the Fermi level are averaged over about 0.1 eV, so beside a steep edge they take in its tail.", "The rest of the states lies in shells that aren't named, such as most elements' outer s, or in no orbital, as between the atoms. Most metals' empty p shells aren't projected on, so their neighbours' counts and shares take in part of that weight.", "The d shell of Sc is wide enough to take in part of the neighbours' states, so its weight in the filled states and at the Fermi level can be too high."], "values": {"filled_shells": {"Sc 3d": {"electrons_per_atom": 1.9, "centre_eV": -2.04, "lower_mark_eV": -6.6, "upper_mark_eV": -0.4}, "Ag 4d": {"electrons_per_atom": 9.7, "centre_eV": -5.9, "lower_mark_eV": -6.9, "upper_mark_eV": -4.4}, "Ge 4s": {"electrons_per_atom": 1.4, "centre_eV": -9.13, "lower_mark_eV": -10.9, "upper_mark_eV": -4.4}, "Ge 4p": {"electrons_per_atom": 3.3, "centre_eV": -3.1, "lower_mark_eV": -6.6, "upper_mark_eV": -1.1}, "Si 3p": {"electrons_per_atom": 3.5, "centre_eV": -3.38, "lower_mark_eV": -6.9, "upper_mark_eV": -0.8}}, "states_at_the_fermi_level_per_eV_per_atom": 0.24, "mean_states_per_eV_per_atom_in_ranges_from_the_fermi_level": {"−1.5 to 0 eV": 0.42, "−0.3 to 0 eV": 0.26, "0 to 0.3 eV": 0.23, "0 to 1.5 eV": 0.46}, "shares_at_the_fermi_level_percent": {"Sc 3d": 56, "Si 3p": 19, "Ag 4d": 8, "Ge 4p": 8, "Ge 4s": 1, "the rest": 9}, "states_at_the_fermi_level_per_eV_per_atom_of_its_element": {"Sc 3d": 0.48, "Ag 4d": 0.055, "Ge 4s": 0.009, "Ge 4p": 0.1, "Si 3p": 0.24}}, "structure": {"cell": {"a": 4.115, "b": 6.968, "c": 13.784}, "sites": [["Sc", "2a", 0, 0, 0], ["Sc", "4j", 0.5, 0, 0.3769], ["Ag", "8l", 0, 0.3001, 0.3254], ["Ge", "4h", 0, 0.1837, 0.5], ["Si", "4i", 0, 0, 0.2162]], "relaxed_in": "r²SCAN", "starting_structure": "a calculated one from the Open Quantum Materials Database"}, "ground_state": {"method": "r²SCAN", "program": "our DFT code", "energy_above_hull_meV_per_atom": 79, "magnetic_order": "none"}, "notes_on_the_results": {"notes": ["Within 1.5 eV of the Fermi level the density of states, per eV and atom and averaged over about 0.1 eV, is highest (0.81) at +1.00 eV. Within 1.5 eV of the Fermi level it is lowest (0.21) at +0.35 eV."]}, "run_times": {"this_property": ["Our DFT code, r²SCAN single point with density of states (11 atoms, 9×9×9 k-mesh, 17×17×17 k-mesh for the density of states): 2.6 min on 16 vCPUs (Intel Xeon)."]}}